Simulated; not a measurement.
{"material": "monolayer PbI₂ on PdTe₂", "family": "contacts to monolayer semiconductors", "design": {"channel": "PbI2", "contact": "PdTe2", "face": null}, "system": "monolayer PbI₂ on PdTe₂", "channel": "PbI₂", "contact": "PdTe₂", "contact_structure": "1T", "contact_face": "(0001)", "method": "One unstrained sheet on a slab of the contact, relaxed in r²SCAN+rVV10 by our DFT code, with 0.1 eV of Gaussian smearing, from a structure that the learned potential PET-MAD had chosen and relaxed. The Fermi level and the electrostatic potential are from r²SCAN+rVV10 single points in our DFT code. The work of separation is from r²SCAN+rVV10 single points on the whole and its two parts, in our DFT code. The free sheet's HSE06 band edges, from our DFT code, with spin–orbit shifts from HSE06 runs with and without the coupling in our DFT code, are placed by the electrostatic potential at the sheet's innermost atoms. The values are the cells' weighted mean. The check against measurements used spin–orbit shifts from r²SCAN+rVV10 in VASP, and wasn't repeated with the shifts that are used here.", "check_against_measurements": {"summary": "Against published spectra of 18 monolayers on clean conductors (such as those of Bruix et al.), hole barriers were 0.20 eV off (root mean square, and 0.64 at worst), and the change from one channel to another 0.13 eV off, while three monolayer transistors' electron barriers (Xing et al. and Liu et al.) were 0.16 to 0.63 eV under the calculated ones. The change from one contact to another is much less sure: in those spectra it was 0.23 eV off, no better than predicting no change (0.20), and in devices, mostly of thicker flakes that were calculated as one sheet, it was 0.34 eV off against 0.42, a gain that rests on one laboratory's series, with only 5 of 14 large calculated changes measured at half their size or more. One more measured contact gave no result, as its relaxation didn't settle. A later comparison, with one spectrum each of MoSSe, WSSe, PtTe₂, phosphorene, arsenene and PbI₂ (such as that of Sakano et al.), was worse: their hole barriers were 0.38 eV off (0.73 for phosphorene), and a change of channel 0.41 eV, against 0.73 for predicting none. Beyond those, only the dichalcogenides of Mo and W, PtSe₂, InSe and GaSe were compared. The other properties, the metallic compounds and most of the other contacts weren't.", "properties": {"electron barrier": {"bar": "missed, with an error of 0.23 eV in a change of contact in spectra, against 0.20 for predicting no change, though it met the bar in devices and, over all the spectra, for a change of channel", "least_change_taken_as_resolved": "0.45 eV"}, "hole barrier": {"bar": "missed, with an error of 0.23 eV in a change of contact in spectra, against 0.20 for predicting no change, though it met the bar in devices and, over all the spectra, for a change of channel", "least_change_taken_as_resolved": "0.45 eV"}}, "failed": {"a barrier's change between two contacts, against spectra": "an error in a change of 0.23 eV, against a bar of 0.40 and 0.20 for predicting no change, though it beat that against devices"}}, "limits": "This is an ideal, clean and static contact to an undoped sheet, unlike a metal that is evaporated straight onto one. The free sheet's edges are moved rigidly, which leaves out the contact's screening of the gap and the mixing of their states. Barriers read from transistors can be far lower. Only pure Fe, Co and Ni have spin, and no charge density wave is looked for, though a contact's free top layer can relax into one. The sheet can shift one thin slab's work function by up to about 0.3 eV.", "definitions": "The electron barrier is the sheet's conduction edge less the Fermi level, and the hole barrier the Fermi level less its valence edge. The spacing is between the two facing planes of atoms. The work of separation parts the two without letting either relax.", "free_sheet": {"structure": "1T", "lattice_A": [4.556, 4.556], "ionisation_energy_eV": 6.732, "electron_affinity_eV": 4.278}, "values": {"electron_barrier_eV": 0.389, "hole_barrier_eV": 2.065, "work_function_of_slab_underside_eV": 4.796, "vacuum_level_change_on_adding_sheet_eV": -0.138, "rigid_work_of_separation_J_per_m2": 0.195, "spacing_between_outer_planes_A": 3.66}, "cells": [{"contact_thickness": "2 layers", "contact_strains": [-0.008, -0.008], "area_A2": 125.82, "weight": 1, "values": {"electron_barrier_eV": 0.389, "hole_barrier_eV": 2.065, "work_function_of_slab_underside_eV": 4.796, "vacuum_level_change_on_adding_sheet_eV": -0.138, "rigid_work_of_separation_J_per_m2": 0.195, "spacing_between_outer_planes_A": 3.66}, "largest_force_eV_per_A": 0.007, "structure_from_learned_potential": {"cell_A": [[-2.278, 11.836, 0.0], [-9.111, -7.891, 0.0], [0.0, 0.0, 29.605]], "symbols": ["I", "Pb", "I", "I", "Pb", "I", "I", "Pb", "I", "I", "Pb", "I", "I", "Pb", "I", "I", "Pb", "I", "I", "Pb", "I", "Te", "Te", "Te", "Te", "Te", "Te", "Te", "Te", "Te", "Pd", "Pd", "Pd", "Pd", "Pd", "Pd", "Pd", "Pd", "Pd", "Te", "Te", "Te", "Te", "Te", "Te", "Te", "Te", "Te", "Te", "Te", "Te", "Te", "Te", "Te", "Te", "Te", "Te", "Pd", "Pd", "Pd", "Pd", "Pd", "Pd", "Pd", "Pd", "Pd", "Te", "Te", "Te", "Te", "Te", "Te", "Te", "Te", "Te"], "positions_A": [[-18.102, 0.1, 22.594], [-18.09, 2.734, 20.696], [-15.855, 1.407, 18.787], [-20.353, 4.062, 22.605], [-20.358, 6.664, 20.668], [-18.047, 5.33, 18.783], [-15.798, 4.038, 22.59], [-15.789, 6.66, 20.699], [-13.501, 5.382, 18.761], [-18.083, 7.977, 22.567], [-18.109, 10.627, 20.707], [-15.796, 9.32, 18.876], [-11.249, 4.05, 22.535], [-11.243, 6.689, 20.657], [-8.969, 5.32, 18.78], [-13.509, 7.999, 22.565], [-13.51, 10.652, 20.704], [-11.241, 9.348, 18.772], [-15.814, 11.957, 22.564], [-15.819, 14.58, 20.658], [-13.553, 13.272, 18.771], [-1.505, 7.859, 15.182], [-4.551, 5.255, 15.12], [-0.768, 3.93, 15.189], [-7.59, 2.651, 15.182], [-3.813, 1.319, 15.186], [0.012, -0.002, 15.209], [-6.82, -1.316, 15.224], [-5.28, 9.19, 15.176], [-8.318, 6.595, 15.173], [-2.262, 5.687, 13.767], [-5.315, 3.061, 13.765], [-1.518, 1.742, 13.806], [-8.333, 0.435, 13.814], [-4.546, -0.888, 13.812], [-3.009, 9.637, 13.8], [-7.586, -3.5, 13.814], [-6.059, 7.02, 13.756], [-9.102, 4.396, 13.799], [-9.087, -1.748, 12.432], [-3.024, 3.488, 12.412], [-8.352, -5.69, 12.442], [-6.064, 0.855, 12.43], [-2.265, -0.452, 12.442], [-9.844, 2.194, 12.439], [-5.318, -3.06, 12.426], [-3.769, 7.458, 12.406], [-6.833, 4.822, 12.404], [-1.519, 7.891, 9.764], [-4.556, 5.26, 9.764], [-0.759, 3.945, 9.764], [-7.593, 2.63, 9.764], [-3.796, 1.315, 9.764], [0.0, 0.0, 9.764], [-6.834, -1.315, 9.764], [-5.315, 9.206, 9.764], [-8.352, 6.576, 9.764], [-2.278, 5.699, 8.397], [-5.315, 3.069, 8.397], [-1.519, 1.754, 8.397], [-8.352, 0.438, 8.397], [-4.556, -0.877, 8.397], [-3.037, 9.644, 8.397], [-7.593, -3.507, 8.397], [-6.074, 7.014, 8.397], [-9.112, 4.384, 8.397], [-9.112, -1.754, 7.0], [-3.037, 3.507, 7.0], [-8.352, -5.699, 7.0], [-6.074, 0.877, 7.0], [-2.278, -0.438, 7.0], [-9.871, 2.192, 7.0], [-5.315, -3.069, 7.0], [-3.796, 7.452, 7.0], [-6.834, 4.822, 7.0]]}, "structure_after_dft": {"cell_A": [[-2.278, 11.836, 0.0], [-9.111, -7.891, 0.0], [0.0, 0.0, 29.605]], "symbols": ["I", "Pb", "I", "I", "Pb", "I", "I", "Pb", "I", "I", "Pb", "I", "I", "Pb", "I", "I", "Pb", "I", "I", "Pb", "I", "Te", "Te", "Te", "Te", "Te", "Te", "Te", "Te", "Te", "Pd", "Pd", "Pd", "Pd", "Pd", "Pd", "Pd", "Pd", "Pd", "Te", "Te", "Te", "Te", "Te", "Te", "Te", "Te", "Te", "Te", "Te", "Te", "Te", "Te", "Te", "Te", "Te", "Te", "Pd", "Pd", "Pd", "Pd", "Pd", "Pd", "Pd", "Pd", "Pd", "Te", "Te", "Te", "Te", "Te", "Te", "Te", "Te", "Te"], "positions_A": [[-18.102, 0.088, 22.567], [-18.089, 2.734, 20.69], [-15.865, 1.411, 18.77], [-20.363, 4.066, 22.582], [-20.358, 6.662, 20.64], [-18.051, 5.325, 18.766], [-15.786, 4.045, 22.561], [-15.794, 6.661, 20.673], [-13.506, 5.384, 18.738], [-18.086, 7.978, 22.538], [-18.105, 10.627, 20.683], [-15.795, 9.322, 18.842], [-11.255, 4.049, 22.502], [-11.244, 6.687, 20.626], [-8.972, 5.323, 18.76], [-13.508, 7.994, 22.536], [-13.51, 10.645, 20.682], [-11.237, 9.354, 18.76], [-15.817, 11.963, 22.533], [-15.817, 14.579, 20.622], [-13.546, 13.269, 18.751], [-1.508, 7.865, 15.11], [-4.558, 5.256, 15.058], [-0.77, 3.925, 15.117], [-7.602, 2.657, 15.112], [-3.814, 1.315, 15.112], [0.007, 0.002, 15.133], [-6.824, -1.315, 15.136], [-5.278, 9.199, 15.104], [-8.33, 6.6, 15.1], [-2.269, 5.688, 13.697], [-5.323, 3.063, 13.696], [-1.524, 1.742, 13.723], [-8.341, 0.44, 13.73], [-4.55, -0.885, 13.724], [-3.013, 9.641, 13.718], [-7.595, -3.5, 13.725], [-6.064, 7.023, 13.688], [-9.111, 4.4, 13.717], [-9.101, -1.746, 12.362], [-3.035, 3.493, 12.35], [-8.36, -5.691, 12.367], [-6.07, 0.862, 12.361], [-2.27, -0.45, 12.367], [-9.852, 2.199, 12.367], [-5.321, -3.064, 12.356], [-3.778, 7.457, 12.345], [-6.837, 4.826, 12.344], [-1.519, 7.891, 9.849], [-4.556, 5.26, 9.849], [-0.759, 3.945, 9.849], [-7.593, 2.63, 9.849], [-3.796, 1.315, 9.849], [0.0, 0.0, 9.849], [-6.834, -1.315, 9.849], [-5.315, 9.206, 9.849], [-8.352, 6.576, 9.849], [-2.278, 5.699, 8.493], [-5.315, 3.069, 8.493], [-1.519, 1.754, 8.493], [-8.352, 0.438, 8.493], [-4.556, -0.877, 8.493], [-3.037, 9.644, 8.493], [-7.593, -3.507, 8.493], [-6.074, 7.014, 8.493], [-9.112, 4.384, 8.493], [-9.112, -1.754, 7.096], [-3.037, 3.507, 7.096], [-8.352, -5.699, 7.096], [-6.074, 0.877, 7.096], [-2.278, -0.438, 7.096], [-9.871, 2.192, 7.096], [-5.315, -3.069, 7.096], [-3.796, 7.452, 7.096], [-6.834, 4.822, 7.096]]}}], "run_times": ["starting structure from the learned potential PET-MAD (75 atoms): 35 s on 16 vCPUs (Intel Xeon).", "r²SCAN+rVV10 relaxation in our DFT code (75 atoms): 1,203 s on 16 vCPUs (AMD EPYC).", "r²SCAN+rVV10 single point in our DFT code (75 atoms): 198 s on 60 vCPUs (AMD EPYC).", "r²SCAN+rVV10 single points on the whole and its two parts in our DFT code (75 atoms): 169 s on 16 vCPUs (AMD EPYC).", "HSE06 run on the free sheet of PbI₂ for its spin–orbit shifts, without the coupling, started from r²SCAN, in our DFT code (3 atoms): 760 s on 16 vCPUs (Intel Xeon).", "HSE06 run on the free sheet of PbI₂ for its spin–orbit shifts, with the coupling, started from r²SCAN, in our DFT code (3 atoms): 3,174 s on 16 vCPUs (Intel Xeon)."]}